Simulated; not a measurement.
{"formula": "Y4Sb3Se", "space_group": "Cmmm", "property": "relaxed structure and formation energy", "method": {"name": "r²SCAN+rVV10", "program": "dft", "known_error": "On compounds with a large volume per atom in our tests, it missed measured formation enthalpies by 0.06 eV per atom and volumes by 1.7% on average. Its competing phases and elements may have used one too. Put on one zero, their energies agreed within 0.13 meV per atom in nine of ten, but about one magnetic run in fifty ended in another state."}, "notes": ["A learned potential took the relaxation's first steps, and DFT finished it. No distortion of lower symmetry was looked for, except any that an order of spins or orbitals brings, so the crystal may be unstable against one.", "The values with spin–orbit coupling rest on a further run, with no atom moved. All the others leave it out.", "The hull is built from a list of measured and predicted phases of these elements, in the same method. Most of those were relaxed by a learned potential and then loosely by DFT, which in a few left the potential's cell as it was.", "In our tests the cohesive energies of 22 transition metals missed by 0.4 eV per atom on average, and a compound carries its elements' errors in proportion.", "The states at the Fermi level are averaged over about 0.1 eV.", "A label such as Y1 counts that element's sites, in the structure's order.", "The formation energy is relative to hcp Y (ferromagnetic in r²SCAN+rVV10, unlike the real metal; the moments lower it by about 40 meV per atom), rhombohedral Sb and trigonal Se.", "Our list of phases has no other structure of this formula, so none was compared."], "structure": {"cell": {"a": 8.599, "b": 12.167, "c": 4.302}, "sites": [["Y", "4g", 0.2465, 0, 0], ["Y", "4j", 0, 0.2477, 0.5], ["Sb", "2c", 0.5, 0, 0.5], ["Sb", "4e", 0.25, 0.25, 0], ["Se", "2d", 0, 0, 0.5]], "relaxed_in": "r²SCAN+rVV10", "before_relaxation": {"source": "a calculated one from the Alexandria database", "space_group": "Cmmm", "cell": {"a": 8.643, "b": 12.214, "c": 4.326}, "sites": [["Y", "4g", 0.246, 0, 0], ["Y", "4j", 0, 0.2472, 0.5], ["Sb", "2c", 0.5, 0, 0.5], ["Sb", "4e", 0.25, 0.25, 0], ["Se", "2d", 0, 0, 0.5]]}}, "values": {"formation_energy_eV_per_atom": -1.577, "energy_above_hull_meV_per_atom": 5, "cohesive_energy_eV_per_atom": 5.14, "band_gap_eV": 0.0, "states_at_fermi_level_per_eV_per_atom": 0.23, "unenhanced_sommerfeld_coefficient_mJ_per_K2_per_mol_of_atoms": 0.55, "density_g_per_cm3": 5.9, "volume_Å3_per_atom": 28.13, "magnetic_order": "none", "formation_energy_with_spin_orbit_eV_per_atom": -1.578, "band_gap_with_spin_orbit_eV": 0.0, "states_at_fermi_level_with_spin_orbit_per_eV_per_atom": 0.23, "dimensions_of_bonding": 3, "is_polar": false, "nearest_neighbours_Å": {"Y–Se": 3.01, "Y–Sb": 3.04}, "neighbours": {"Y1": "2 Se at 3.02 Å and 4 Sb (2 at 3.04 and 2 at 3.06 Å)", "Y2": "1 Se at 3.01 Å and 5 Sb (4 at 3.04 and 1 at 3.07 Å)", "Sb1": "6 Y (4 at 3.06 and 2 at 3.07 Å) [octahedron]", "Sb2": "6 Y at 3.04 Å [octahedron]", "Se": "6 Y (2 at 3.01 and 4 at 3.02 Å) [SeY₆ octahedron]"}, "lowest_mixture_of_other_formulas": [{"formula": "Y6Sb5Se", "space_group": "C2/m", "share_of_atoms": 0.5, "formation_energy_eV_per_atom": -1.53, "structure_is_from": "Alexandria"}, {"formula": "Y3Sb2Se", "space_group": "Immm", "share_of_atoms": 0.5, "formation_energy_eV_per_atom": -1.634, "structure_is_from": "OQMD"}], "energy_above_that_mixture_meV_per_atom": 5}, "notes_on_the_results": {"notes": ["The relaxed crystal is itself among the listed phases, one from Alexandria.", "No lower state came from starting with parallel spins."]}, "run_times": {"relaxation_and_ground_state": ["The learned potential PET-MAD, first guess at the structure, which DFT may not use (8 atoms): 11 s on 4 vCPUs (Intel Xeon).", "r²SCAN+rVV10 single point, 5 runs (8 atoms): from 6 s (128 k-points, light settings) to 21 s (128 k-points, spin-polarised, light settings) on 4 vCPUs (Intel Xeon), summing to 67 s.", "r²SCAN+rVV10 relaxation (8 atoms, 180 k-points, 4 steps): 10 s on 4 vCPUs (AMD EPYC 9R45).", "r²SCAN+rVV10 single point with band energies (8 atoms, 224 k-points, bands at 168 k-points): 16 s on 4 vCPUs (AMD EPYC).", "r²SCAN+rVV10 single point with density of states (8 atoms, 105 k-points, 840-point k-mesh for the density of states): 21 s on 4 vCPUs (Intel Xeon 6975P-C).", "r²SCAN+rVV10+SOC single point with density of states (8 atoms, 105 k-points, 840-point k-mesh for the density of states): 22 s on 16 vCPUs (AMD EPYC).", "Together these used 14 vCPU-minutes."]}}